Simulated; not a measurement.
{"formula": "BSeF", "space_group": "P2_1/m", "property": "refractive index and optical absorption", "method": {"name": "r²SCAN+rVV10 by independent particles, moved to HSE06's gap, without excitons, local fields, phonons or spin–orbit coupling", "program": "dft", "known_error": "In our tests on 54 crystals with direct gaps over 1.2 eV, it missed the refractive index measured below the gap by 3% on average, while Abbe numbers were about a quarter too high, and absorption near the edge was often only half the measured."}, "notes": ["Local fields would lower the index and the absorption most for light polarised perpendicular to its chains.", "The onsets share the error of HSE06's gap. In our tests on 150 semiconductors to which it gave 1 to 4 eV, HSE06 missed the measured gap by 0.3 eV on average, and was up to about 1 eV too narrow in ionic ones.", "Coordinates of k are in the reciprocal axes of the conventional cell.", "The remaining notes are on the crystal's structure and ground state.", "The gap in r²SCAN+rVV10 is typically 20 to 30% too narrow, by our tests."], "caution": "Some of these results are doubtful; see the notes after them.", "structure": {"cell": {"a": 5.364, "b": 3.268, "c": 6.211, "beta": 113.66}, "sites": [["B", "2e", 0.0224, 0.25, 0.3314], ["Se", "2e", 0.2379, 0.25, 0.7073], ["F", "2e", 0.1719, 0.25, 0.2037]], "relaxed_in": "r²SCAN+rVV10", "starting_structure": "a calculated one from the Alexandria database"}, "values": {"refractive_index_at_long_wavelengths": 2.04, "electronic_permittivity": 4.17, "refractive_index_at_589_nm": 2.11, "refractive_index_at_589_nm_by_polarisation": {"at 23° from a": 1.84, "at 46° from c": 2.11, "along b": 2.34}, "birefringence_at_long_wavelengths": 0.434, "birefringence_at_589_nm": 0.504, "abbe_number": 22, "onset_of_direct_absorption_at_1_per_μm_eV": 3.37, "onset_above_band_gap_eV": 0.32, "onset_of_direct_absorption_at_10_per_μm_eV": 5.03, "direct_absorption_at_589_nm_per_μm": 0, "efficiency_of_an_ideal_solar_cell_0.5_μm_thick_by_direct_absorption_percent": 1.8}, "ground_state": {"method": "r²SCAN+rVV10", "program": "dft", "energy_above_hull_meV_per_atom": 91, "magnetic_order": "none"}, "notes_on_the_results": {"notes": ["Every transition is moved up by 0.66 eV, which makes the least direct gap 3.15 eV, as in HSE06. The band gap in HSE06 is 3.05 eV, and without phonons nothing is absorbed between the two.", "The transition across r²SCAN+rVV10's least direct gap, at a point near k = (0.46, 0, −0.55), is forbidden or nearly so: its Kane energy 2|p|²/m is under 0.01 eV. The first transition at that point whose mean Kane energy is 1 eV or more lies 1.98 eV higher.", "Some polarisation reaches 1 per μm at 3.29 eV, and at 5.93 eV all of them do, a spread of 2.64 eV. The first polarisation lies along b and the last at 23° from a, 90° apart.", "Up to 10 eV, the mean ε₂, smoothed by 0.1 eV, has peaks of 4.2 at 5.2 eV, 6.2 at 7.2 eV and 5.9 at 8.8 eV.", "Sunlight (AM1.5G) offers 1.6 mA/cm² above the band gap of 3.05 eV, of which a film 500 nm thick on a mirror, with no reflection at its front, absorbs 0.7 by direct transitions. With only the radiative loss of a perfect absorber with that gap, a film's efficiency would be 1.8%.", "Spin–orbit coupling, which is left out, narrows the band gap by 0.09 eV, and may move the onsets by as much."]}, "run_times": {"this_property": ["HSE06 single point with band energies (6 atoms, 96 k-points, bands at 2 k-points): 12 s on 16 vCPUs (Intel Xeon).", "r²SCAN+rVV10 single point with independent-particle optics (6 atoms, 168 k-points, 84-point k-mesh for the optics, 47 bands, k·p interpolation between the k-points): 24 s on 4 vCPUs (Intel Xeon).", "r²SCAN+rVV10 single point with independent-particle optics (6 atoms, 168 k-points, 1 k-point for the optics, 10 empty bands): 14 s on 4 vCPUs (Intel Xeon).", "Together these used 5.7 vCPU-minutes."]}}